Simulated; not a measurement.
{"formula": "Y5ScIn6", "space_group": "Immm", "property": "relaxed structure and formation energy", "method": {"name": "r²SCAN", "program": "dft", "known_error": "On alloys and other crystals with few anions or none in our tests, it missed measured formation enthalpies by 0.05 eV per atom and volumes by 1.5% on average. Its competing phases and elements may have used any of our builds. Put on one zero, their energies agreed within 0.13 meV per atom in nine of ten, but about one magnetic run in fifty ended in another state."}, "notes": ["A learned potential took the relaxation's first steps, and DFT finished it. No distortion of lower symmetry was looked for, except any that an order of spins or orbitals brings, so the crystal may be unstable against one.", "The hull is built from a list of measured and predicted phases of these elements, in the same method. Most of those were relaxed by a learned potential and then loosely by DFT, which in a few left the potential's cell as it was.", "In our tests the cohesive energies of 22 transition metals missed by 0.4 eV per atom on average, and a compound carries its elements' errors in proportion.", "The states at the Fermi level are averaged over about 0.1 eV.", "A label such as Y1 counts that element's sites, in the structure's order.", "The formation energy is relative to hcp Y (ferromagnetic in r²SCAN, unlike the real metal; the moments lower that metal by about 40 meV per Y atom), hcp Sc (ferromagnetic in r²SCAN, unlike the real metal; the moments lower that metal by about 40 meV per Sc atom) and tetragonal In.", "Our list of phases has no other structure of this formula, so none was compared."], "structure": {"cell": {"a": 5.286, "b": 7.382, "c": 15.844}, "sites": [["Y", "2a", 0, 0, 0], ["Y", "4i", 0, 0, 0.3282], ["Y", "4j", 0.5, 0, 0.1643], ["Sc", "2d", 0.5, 0, 0.5], ["In", "4h", 0, 0.234, 0.5], ["In", "8l", 0, 0.2582, 0.1624]], "relaxed_in": "r²SCAN", "before_relaxation": {"source": "a calculated one from the Alexandria database", "space_group": "Immm", "cell": {"a": 5.286, "b": 7.43, "c": 15.87}, "sites": [["Y", "2a", 0, 0, 0], ["Y", "4i", 0, 0, 0.3288], ["Y", "4j", 0.5, 0, 0.1646], ["Sc", "2d", 0.5, 0, 0.5], ["In", "4h", 0, 0.2357, 0.5], ["In", "8l", 0, 0.2574, 0.1626]]}}, "values": {"formation_energy_eV_per_atom": -0.58, "energy_above_hull_meV_per_atom": 29, "cohesive_energy_eV_per_atom": 3.83, "band_gap_eV": 0.0, "states_at_fermi_level_per_eV_per_atom": 0.51, "unenhanced_sommerfeld_coefficient_mJ_per_K2_per_mol_of_atoms": 1.21, "density_g_per_cm3": 6.33, "volume_Å3_per_atom": 25.76, "magnetic_order": "none", "dimensions_of_bonding": 3, "is_polar": false, "nearest_neighbours_Å": {"Sc–In": 3.13, "Y–In": 3.19}, "neighbours": {"Y1": "8 In (4 at 3.20 and 4 at 3.29 Å), 2 Sc at 3.69 Å and 4 Y at 3.71 Å", "Y2": "8 In (4 at 3.19, 2 at 3.22 and 2 at 3.25 Å) and 4 Y (2 at 3.69 and 2 at 3.71 Å)", "Y3": "8 In (6 at 3.26 and 2 at 3.28 Å) and 6 Y (2 at 3.69 and 4 at 3.71 Å)", "Sc": "8 In (4 at 3.13 and 4 at 3.16 Å) and 6 Y (2 at 3.69 and 4 at 3.79 Å)", "In1": "2 Sc at 3.16 Å, 6 Y (2 at 3.22, 2 at 3.26 and 2 at 3.29 Å) and 5 In (1 at 3.45 and 4 at 3.69 Å)", "In2": "1 Sc at 3.13 Å, 7 Y at 3.19 to 3.28 Å and 3 In (1 at 3.57 and 2 at 3.69 Å)"}, "lowest_mixture_of_other_formulas": [{"formula": "YIn", "space_group": "Cmcm", "share_of_atoms": 0.639, "formation_energy_eV_per_atom": -0.621, "structure_is_by_analogy": true}, {"formula": "Y2Sc3In4", "space_group": "Pnma", "share_of_atoms": 0.25, "formation_energy_eV_per_atom": -0.575, "structure_is_by_analogy": true}, {"formula": "Y3In5", "space_group": "Pnma", "share_of_atoms": 0.111, "formation_energy_eV_per_atom": -0.621, "structure_is_from": "the Materials Project"}], "energy_above_that_mixture_meV_per_atom": 29}, "notes_on_the_results": {"notes": ["The YIn in the mixture lies 17 meV per atom below a measured form, which is in space group Pm-3m (COD 1539397).", "The relaxed crystal is itself among the listed phases, one from Alexandria.", "No lower state came from starting with parallel spins."]}, "run_times": {"relaxation_and_ground_state": ["The learned potential PET-MAD, first guess at the structure, which DFT may not use (12 atoms): 12 s on 4 vCPUs (AMD EPYC).", "r²SCAN single point, 4 runs (12 atoms): from 11 s (120 k-points, light settings) to 26 s (120 k-points, spin-polarised, light settings) on 4 vCPUs (AMD EPYC), summing to 81 s.", "r²SCAN single point (12 atoms, 320 k-points): 7 s on 16 vCPUs (AMD EPYC).", "r²SCAN relaxation (12 atoms, 135 k-points, 5 steps): 13 s on 16 vCPUs (AMD EPYC).", "r²SCAN single point with band energies (12 atoms, 144 k-points, bands at 136 k-points): 16 s on 16 vCPUs (AMD EPYC).", "Together these used 16 vCPU-minutes."]}}